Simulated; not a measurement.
{"formula": "K2UCl6", "space_group": "P-1", "property": "phonon spectrum", "method": {"name": "harmonic phonons by finite displacements in r²SCAN+U", "program": "The DFT code for the forces and phonopy 4.13 for the interpolation, with our own scripts for the force constants and sums", "known_error": "In our tests of r²SCAN on magnetic insulators, mostly with a U, the highest optical frequency at Γ, without any longitudinal shift, was typically 1% from the measured one and at worst 35% (17 crystals), and the entropy, which lacks the spins' part, up to 22% too low (4)."}, "notes": ["The force constants are from frozen waves at 8 distinct wavevectors, on a superlattice that is at least 12 Å across.", "The LO–TO splitting is from Born charges and ε∞ found by perturbation theory with PBEsol+U, on the crystal as relaxed in PBEsol+U, with a U of 4 eV on uranium, so the longitudinal modes and the highest frequency are less sure than the rest.", "The optical frequencies at Γ are without the shift of the longitudinal modes.", "The sums over the modes are given whether or not the crystal survives to each temperature, and leave out anharmonicity, thermal expansion and the spins' part.", "An instability between the calculated wavevectors could be missed, as could a weak one to a uniform strain.", "The Debye temperature is that of a Debye spectrum with the same mean frequency, and can lie far from the usual one, which rests on the sound waves.", "The dispersion's lines are in the reciprocal axes of the conventional cell, and run from Γ up to the wave that doubles the primitive cell. A point with * is interpolated, which is least sure for the lowest branches, and can make a real mode imaginary. At ζ = 0 the longitudinal modes have their shift for that direction.", "Wavevectors q are in the reciprocal axes of the conventional cell.", "The vibrations are calculated without spin–orbit coupling, which can shift them with such heavy atoms.", "The remaining notes are on the crystal's structure and ground state.", "The ground state's moments on uranium are the spins alone, without the orbital moments that spin–orbit coupling brings. The real moments on uranium, and their order, may be quite different, or they may vanish.", "An order of f orbitals can distort a crystal far more here than it really does.", "In our tests on UO₂, CeO₂ and CeF₃, the gap in r²SCAN+U was about 1 to 3 eV too narrow (against the measured gaps in Chen and Kaltsoyannis, J. Phys. Chem. C 126, 11426, 2022; Lukens et al., Chemical Science, 2023; and Itoh et al., Journal of Luminescence, 2009).", "With spin–orbit coupling a gap in r²SCAN+U is usually too narrow, so it needn't be nearer the real one than the gap without.", "r²SCAN+U can choose the wrong magnetic order, or give one to a crystal that really has none."], "caution": "Some of these results are doubtful; see the notes after them.", "structure": {"cell": {"a": 6.381, "b": 7.552, "c": 7.636, "alpha": 60.4, "beta": 65.81, "gamma": 80.97}, "sites": [["K", "2i", 0.1574, 0.6738, 0.6144], ["U", "1a", 0, 0, 0], ["Cl", "2i", 0.2235, 0.0738, 0.1815], ["Cl", "2i", 0.2289, 0.6789, 0.0012], ["Cl", "2i", 0.2805, 0.2538, 0.5935]], "relaxed_in": "r²SCAN+U (U = 1 eV on uranium)", "starting_structure": "a calculated one, made by putting other elements into a structure from the Materials Project or the Crystallography Open Database and relaxing it with the learned potential PET-OMat"}, "values": {"has_imaginary_modes": null, "highest_frequency_cm-1": 299, "optical_frequencies_at_gamma_cm-1": [52, 59, 59, 78, 79, 86, 88, 97, 101, 104, 104, 115, 118, 125, 129, 132, 141, 146, 213, 234, 237, 256, 265, 294], "highest_longitudinal_frequency_at_gamma_cm-1": 299, "frequencies_at_zone_boundary_cm-1": {"q = (1/2, 0, 0)": [13, 22, 27, 38, 58, 67, 77, 81, 93, 93, 101, 103, 105, 108, 111, 114, 122, 130, 131, 145, 149, 211, 240, 244, 261, 280, 294], "q = (1/2, 0, 1/2)": [17, 30, 33, 46, 59, 61, 67, 75, 78, 80, 92, 95, 105, 109, 120, 127, 128, 132, 138, 147, 152, 222, 233, 241, 265, 282, 294], "q = (0, 1/2, 1/2)": [18, 28, 41, 41, 48, 53, 67, 71, 87, 87, 98, 100, 107, 110, 118, 127, 128, 128, 143, 145, 152, 219, 233, 236, 258, 294, 295], "q = (0, 1/2, 0)": [20, 30, 42, 47, 52, 57, 61, 72, 79, 85, 93, 97, 103, 106, 122, 124, 127, 132, 138, 150, 157, 209, 241, 243, 260, 290, 294], "q = (0, 0, 1/2)": [22, 28, 29, 47, 51, 60, 67, 73, 82, 86, 95, 99, 105, 107, 113, 125, 126, 137, 138, 146, 154, 225, 242, 244, 260, 279, 294], "q = (1/2, 1/2, 1/2)": [26, 27, 33, 44, 46, 61, 63, 73, 84, 92, 99, 101, 105, 107, 122, 123, 126, 129, 137, 147, 149, 208, 243, 252, 264, 277, 294], "q = (1/2, 1/2, 0)": [29, 31, 43, 43, 51, 53, 61, 66, 79, 87, 96, 106, 112, 112, 121, 124, 127, 128, 135, 148, 151, 221, 238, 253, 265, 268, 294]}, "dispersion_cm-1": {"(ζ, 0, 0)": {"ζ = 0": [0, 0, 0, 52, 59, 61, 79, 79, 87, 88, 98, 101, 104, 104, 115, 124, 129, 131, 132, 142, 146, 213, 237, 243, 264, 279, 294], "ζ = 1/4*": [9, 15, 29, 42, 56, 65, 76, 81, 89, 91, 99, 100, 104, 108, 114, 120, 127, 128, 132, 143, 148, 212, 238, 244, 263, 279, 294], "ζ = 1/2": [13, 22, 27, 38, 58, 67, 77, 81, 93, 93, 101, 103, 105, 108, 111, 114, 122, 130, 131, 145, 149, 211, 240, 244, 261, 280, 294]}, "(0, ζ, 0)": {"ζ = 0": [0, 0, 0, 52, 59, 59, 78, 79, 87, 87, 98, 101, 104, 106, 117, 118, 126, 129, 132, 146, 162, 213, 237, 240, 261, 291, 294], "ζ = 1/4*": [13, 18, 28, 51, 54, 61, 70, 76, 82, 87, 89, 94, 107, 112, 116, 123, 127, 130, 136, 146, 161, 211, 240, 241, 261, 290, 294], "ζ = 1/2": [20, 30, 42, 47, 52, 57, 61, 72, 79, 85, 93, 97, 103, 106, 122, 124, 127, 132, 138, 150, 157, 209, 241, 243, 260, 290, 294]}, "(0, 0, ζ)": {"ζ = 0": [0, 0, 0, 52, 59, 59, 79, 79, 87, 87, 98, 101, 104, 105, 115, 118, 129, 130, 132, 146, 157, 213, 237, 249, 260, 284, 294], "ζ = 1/4*": [14, 17, 28, 43, 58, 59, 73, 80, 83, 86, 93, 98, 103, 108, 115, 122, 128, 133, 136, 146, 155, 221, 236, 249, 260, 281, 294], "ζ = 1/2": [22, 28, 29, 47, 51, 60, 67, 73, 82, 86, 95, 99, 105, 107, 113, 125, 126, 137, 138, 146, 154, 225, 242, 244, 260, 279, 294]}}, "density_of_states": {"bin_width_cm-1": 20, "percent_of_modes": [2, 9, 9, 10, 12, 13, 14, 8, 0, 0, 3, 4, 5, 5, 6]}, "mean_frequency_cm-1": 127, "mean_frequency_by_element_cm-1": {"K": 96, "U": 96, "Cl": 142}, "debye_temperature_of_the_mean_frequency_K": 244, "widest_gap_cm-1": 45, "branch_groups": [{"branches": 21, "range_cm-1": [0, 162], "kinetic_energy_percent": {"Cl": 60, "K": 28, "U": 11}}, {"branches": 1, "range_cm-1": [207, 225], "kinetic_energy_percent": {"Cl": 98}}, {"branches": 5, "range_cm-1": [231, 299], "kinetic_energy_percent": {"Cl": 86, "U": 13}}], "zero_point_energy_meV_per_atom": 23.6, "vibrational_free_energy_meV_per_atom": {"50 K": 22, "100 K": 14, "200 K": -14, "298 K": -53, "600 K": -218, "1000 K": -496}, "vibrational_entropy_J_per_K_mol_atoms": {"50 K": 8.7, "100 K": 19.3, "200 K": 33.8, "298 K": 43.2, "600 K": 60.2, "1000 K": 72.9}, "isochoric_heat_capacity_J_per_K_mol_atoms": {"50 K": 11.7, "100 K": 18.6, "200 K": 22.8, "298 K": 23.9, "600 K": 24.7, "1000 K": 24.8}, "isochoric_specific_heat_at_298_K_J_per_g_K": 0.407, "mean_on_site_force_constant_N_per_m": {"K": 25, "U": 251, "Cl": 56}, "rms_displacement_along_one_axis_at_298_K_Å": null, "rms_displacement_along_one_axis_at_0_K_Å": null, "rms_displacement_by_axis_at_298_K_Å": null}, "ground_state": {"method": "r²SCAN+U", "program": "dft", "energy_above_hull_meV_per_atom": 9, "magnetic_order": "ferromagnetic", "kind_of_order_is_decided_in_this_method": false}, "notes_on_the_results": {"notes": ["The zone's boundary is listed only where a wave doubles the cell. The softest mode there has 44% of its kinetic energy on U, 39% on Cl and 17% on K.", "A mode at Γ or on the zone's boundary is too soft, beside the calculation's noise, to be sure of its frequency or that it's real, so the displacements are unsettled and may be far off, and the sums at 50 to 200 K are less sure than the rest.", "The forces are those of its calculated ferromagnetic order at 0 K.", "Its d or f orbitals are ordered, and how its modes split depends on which of their states the search found.", "The remaining notes are on the crystal's structure and ground state.", "The crystal's relaxation moved far from the starting structure.", "The crystal's relaxation began in space group C2/m with 9 atoms in the primitive cell, and didn't keep that symmetry.", "The crystal lies 9 meV per atom above another structure of this formula, one from Alexandria in space group P2_1/c.", "The magnetic order is undecided, since the lowest states are too close to rank with confidence."]}, "run_times": {"this_property": ["r²SCAN+U single point, 136 runs (spin-polarised): from 96 s (9 atoms, 96 k-points) to 8.3 min (18 atoms, 48 k-points) on 16 vCPUs, summing to 10 h.", "PBEsol+U single point, 4 runs (9 atoms, spin-polarised): from 12 s (3×3×3 k-mesh, light settings) to 4.7 min (36 k-points) on 4 vCPUs (Intel Xeon), summing to 5.6 min.", "PBEsol+U single point (9 atoms, 150 k-points, spin-polarised): 37 s on 16 vCPUs (Intel Xeon).", "PBEsol+U search for the lowest filling of the orbitals, 2 runs (9 atoms, 12 k-points, spin-polarised, light settings): 46 s to 2.1 min each on 4 vCPUs (Intel Xeon).", "PBEsol+U relaxation (9 atoms, 36 k-points, spin-polarised, 6 steps): 67 s on 16 vCPUs (Intel Xeon).", "PBEsol+U single point with band energies, 2 runs (9 atoms, 150 k-points, spin-polarised): 24 s (bands at 156 k-points) and 31 s (bands at 15 k-points) on 16 vCPUs.", "PBEsol+U DFPT permittivity and Born charges with their ground state (9 atoms, 36 k-points, 4×4×4 k-mesh for the field's response in a reduced basis, 288-point k-mesh for the sum of the electric susceptibility, spin-polarised): 2.6 min on 16 vCPUs (Intel Xeon).", "phonopy, phonon spectrum and thermal properties from given force constants (9 atoms): 2 s on 4 vCPUs (AMD EPYC).", "phonopy, phonon density of states from given force constants (9 atoms): 2 s on 4 vCPUs (AMD EPYC).", "phonopy, phonon dispersion from given force constants (9 atoms): 2 s on 4 vCPUs (AMD EPYC).", "Together these used 162 vCPU-hours."]}}